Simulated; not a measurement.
{"formula": "Cu8GaAl2", "space_group": "C2/m", "property": "relaxed structure and formation energy", "method": {"name": "r²SCAN", "program": "dft", "known_error": "On alloys and other crystals with few anions or none in our tests, it missed measured formation enthalpies by 0.05 eV per atom and volumes by 1.5% on average. Its competing phases and elements may have used any of our builds. Put on one zero, their energies agreed within 0.13 meV per atom in nine of ten, but about one magnetic run in fifty ended in another state."}, "notes": ["A learned potential took the relaxation's first steps, and DFT finished it. No distortion of lower symmetry was looked for, except any that an order of spins or orbitals brings, so the crystal may be unstable against one.", "The hull is built from a list of measured and predicted phases of these elements, in the same method. Most of those were relaxed by a learned potential and then loosely by DFT, which in a few left the potential's cell as it was.", "In our tests the cohesive energies of 22 transition metals missed by 0.4 eV per atom on average, and a compound carries its elements' errors in proportion.", "The states at the Fermi level are averaged over about 0.1 eV.", "A label such as Cu1 counts that element's sites, in the structure's order.", "The formation energy is relative to fcc Cu, α-Ga and fcc Al.", "Our list of phases has no other structure of this formula, so none was compared."], "structure": {"cell": {"a": 12.978, "b": 3.711, "c": 5.833, "beta": 107.25}, "sites": [["Cu", "4i", 0.0919, 0, 0.4518], ["Cu", "4i", 0.1794, 0, 0.9095], ["Cu", "4i", 0.3596, 0, 0.8137], ["Cu", "4i", 0.4583, 0, 0.2746], ["Ga", "2a", 0, 0, 0], ["Al", "4i", 0.2789, 0, 0.3523]], "relaxed_in": "r²SCAN", "before_relaxation": {"source": "a calculated one from the Alexandria database", "space_group": "C2/m", "cell": {"a": 13.316, "b": 3.709, "c": 5.85, "beta": 105.26}, "sites": [["Cu", "4i", 0.0928, 0, 0.454], ["Cu", "4i", 0.18, 0, 0.9132], ["Cu", "4i", 0.3597, 0, 0.8104], ["Cu", "4i", 0.4568, 0, 0.2753], ["Ga", "2a", 0, 0, 0], ["Al", "4i", 0.2781, 0, 0.3509]]}}, "values": {"formation_energy_eV_per_atom": -0.153, "energy_above_hull_meV_per_atom": 25, "cohesive_energy_eV_per_atom": 3.9, "band_gap_eV": 0.0, "states_at_fermi_level_per_eV_per_atom": 0.27, "unenhanced_sommerfeld_coefficient_mJ_per_K2_per_mol_of_atoms": 0.63, "density_g_per_cm3": 7.82, "volume_Å3_per_atom": 12.19, "magnetic_order": "none", "dimensions_of_bonding": 3, "is_polar": false, "nearest_neighbours_Å": {"Cu–Al": 2.5, "Cu–Cu": 2.53, "Cu–Ga": 2.54}, "neighbours": {"Cu1": "3 Al (2 at 2.53 and 1 at 2.66 Å), 8 Cu at 2.54 to 2.65 Å and 1 Ga at 2.55 Å [cuboctahedron]", "Cu2": "3 Al (1 at 2.52 and 2 at 2.56 Å), 1 Ga at 2.54 Å and 8 Cu at 2.56 to 2.61 Å [cuboctahedron]", "Cu3": "7 Cu (2 at 2.56 and 5 at 2.61 Å), 3 Al (2 at 2.56 and 1 at 2.58 Å) and 2 Ga at 2.60 Å [cuboctahedron]", "Cu4": "1 Al at 2.50 Å, 9 Cu at 2.53 to 2.65 Å and 2 Ga at 2.61 Å [cuboctahedron]", "Ga": "12 Cu at 2.54 to 2.61 Å [cuboctahedron]", "Al": "10 Cu at 2.50 to 2.66 Å and 2 Al at 2.78 Å [cuboctahedron]"}, "shortest_distances_of_other_pairs_Å": {"Ga–Al": 3.59, "Ga–Ga": 3.71}, "lowest_mixture_of_other_formulas": [{"formula": "Cu3Al", "space_group": "Pmmn", "share_of_atoms": 0.606, "formation_energy_eV_per_atom": -0.199, "structure_is_from": "the Materials Project"}, {"formula": "Cu9Ga4", "space_group": "P-43m", "share_of_atoms": 0.295, "formation_energy_eV_per_atom": -0.118, "structure_is_from": "the Materials Project"}, {"formula": "Cu9Al4", "space_group": "P-43m", "share_of_atoms": 0.099, "formation_energy_eV_per_atom": -0.23, "structure_is_from": "the Materials Project"}], "energy_above_that_mixture_meV_per_atom": 25}, "notes_on_the_results": {"notes": ["The relaxed crystal is itself among the listed phases, one from Alexandria.", "No lower state came from starting with parallel spins."]}, "run_times": {"relaxation_and_ground_state": ["The learned potential PET-MAD, first guess at the structure, which DFT may not use (11 atoms): 11 s on 4 vCPUs (AMD EPYC).", "r²SCAN single point, 2 runs (11 atoms): 17 s (72 k-points, spin-polarised) and 17 s (240 k-points, light settings) on 4 vCPUs (AMD EPYC).", "r²SCAN single point, 3 runs (11 atoms): from 8 s (240 k-points, spin-polarised, light settings) to 16 s (784 k-points) on 16 vCPUs (AMD EPYC), summing to 35 s.", "r²SCAN relaxation, 2 runs (11 atoms): 17 s (336 k-points, 7 steps) and 20 s (784 k-points, 4 steps) on 16 vCPUs (AMD EPYC).", "r²SCAN single point with band energies (11 atoms, 384 k-points, bands at 463 k-points): 17 s on 16 vCPUs (AMD EPYC).", "Together these used 27 vCPU-minutes."]}}